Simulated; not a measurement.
{"formula": "Y2Sc6Zr", "space_group": "P-62m", "property": "magnetic ground state among collinear orders", "method": {"name": "r²SCAN", "program": "dft", "known_error": "On metals with no moment on V to Ni or in an f shell in our tests, it told rightly whether a magnet has a net moment or is an antiferromagnet in 4 of 7, gave moments to 7 of 18 that have no magnetic order, and made weak magnets' moments several times too large. Its competing phases and elements may have used any of our builds. Put on one zero, their energies agreed within 0.13 meV per atom in nine of ten, but about one magnetic run in fifty ended in another state."}, "notes": ["The moments are spins alone, and a site's is that within a sphere whose radius is about 0.4 of its atom's shortest bond.", "A label such as Sc1 counts that element's sites, in the structure's order.", "The polarisation is averaged over about 0.1 eV.", "r²SCAN can give a metal moments that are too large, or that the real one lacks, and can choose the wrong order."], "caution": "Some of these results are doubtful; see the notes after them.", "values": {"magnetic_order": "ferrimagnetic", "kind_of_order_is_decided_in_this_method": true, "net_moment_μB_per_formula_unit": 0.04, "magnetisation_T": 0.002, "site_moments_μB": {"Sc1": [0.04, -0.09], "Sc2": [0.38, -0.19]}, "spin_polarisation_at_fermi_level_percent": 14, "list_of_orders": [{"order": "parallel spins", "energy_meV_per_magnetic_atom": -17.7}, {"order": "parallel spins (0.1 μB on Sc)", "energy_meV_per_magnetic_atom": 0}, {"order": "no moments", "energy_meV_per_magnetic_atom": 8.0}]}, "structure": {"cell": {"a": 9.115, "c": 3.287}, "sites": [["Y", "2c", "1/3", "2/3", 0], ["Sc", "3f", 0.2986, 0, 0], ["Sc", "3g", 0.6627, 0, 0.5], ["Zr", "1b", 0, 0, 0.5]], "relaxed_in": "r²SCAN", "starting_structure": "a calculated one from the Alexandria database"}, "ground_state": {"method": "r²SCAN", "program": "dft", "energy_above_hull_meV_per_atom": 80}, "notes_on_the_results": {"notes": ["By their coarse meshes of k-points, the list's energies can be several meV off.", "The sites' moments are largely cancelled by an opposed spin that is spread over the other atoms and between them.", "This is the lowest state found from 13 collinear starts. The list's distances and energies, per magnetic atom, are from rougher runs with fewer k-points, on the structure relaxed from parallel spins. With the two compared states relaxed and with the full k-points, this state lies 24 meV per magnetic atom below the state that is the list's zero. The atoms that count as magnetic here are 1/6 of the Sc.", "In its magnetic order, a distortion shifts atoms by up to 0.02 Å, which is averaged out in the structure that is given."]}}